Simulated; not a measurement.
{"formula": "CaGeN2", "space_group": "Pna2_1", "property": "spin–orbit splittings at the band edges", "method": {"name": "r²SCAN with spin–orbit coupling", "program": "dft", "known_error": "In our tests on 11 semiconductors with no atom heavier than tellurium, r²SCAN's split-off energies were typically 5% under the measured ones (in Carrier and Wei, arXiv:cond-mat/0403409), while its gaps are usually too narrow, and its spin splittings have had only one test against measurement (Sakano et al., arXiv:1205.3005)."}, "notes": ["The bands, and so the gap, were made self-consistent with spin–orbit coupling, with no atom moved.", "Coordinates of k are in the reciprocal axes of the conventional cell.", "The remaining notes are on the crystal's structure and ground state.", "The gap in r²SCAN is typically 20 to 30% too narrow, by our tests."], "caution": "The crystal's structure or ground state is in some doubt; see the notes after the results.", "structure": {"cell": {"a": 5.362, "b": 7.707, "c": 5.248}, "sites": [["Ca", "4a", 0.0535, 0.1231, 0], ["Ge", "4a", 0.058, 0.6257, 0.0308], ["N", "4a", 0.0179, 0.5861, 0.3811], ["N", "4a", 0.1036, 0.1653, 0.4595]], "relaxed_in": "r²SCAN", "starting_structure": "a guess, made by putting other elements into a known structure and scaling its cell"}, "values": {"r²SCAN_gap_without_the_coupling_eV": 3.51, "r²SCAN_gap_with_the_coupling_eV": 3.51, "valence_top_at": "near k = (0, 0.12, 0)", "conduction_bottom_at": "Γ", "valence_spin_splitting_meV": 2, "valence_spin_splitting_coefficient_α_eV_Å": "under 0.05", "conduction_spin_splitting_meV": 0, "conduction_spin_splitting_coefficient_α_eV_Å": "under 0.05"}, "ground_state": {"method": "r²SCAN", "program": "dft", "energy_above_hull_meV_per_atom": 16, "magnetic_order": "none"}, "notes_on_the_results": {"notes": ["Without the coupling, the valence edge at Γ has three levels within 47 meV. With it, the second pair of levels there lies 13 meV lower than the first, and the third 49 meV lower. The closest fit to one threefold level has a split-off energy of 10 meV. That doesn't count as a value, since unrelated levels can fit so small an energy by chance.", "Without the coupling, the conduction edge isn't a threefold level that lies clear of the other bands, so it gets no split-off energy.", "Spins at the valence edge: the band's two branches lie 2.1 meV apart. The edge lies 0.102 Å⁻¹ from Γ, where time reversal makes them meet, and 1.1 meV higher than the band there. Near Γ they have no splitting that is linear in k, or one with a coefficient under 0.05 eV Å. The fit gives about 0.034, which is too small to be resolved here.", "Spins at the conduction edge: the band's two branches lie within 1 meV of each other. Near Γ they have no splitting that is linear in k, or one with a coefficient under 0.05 eV Å.", "The remaining notes are on the crystal's structure and ground state.", "The crystal lies 16 meV per atom above another structure of this formula, one from our own calculations in space group Pca2_1.", "Another structure of this formula, one from the Materials Project in space group I-42d, lies 9 meV per atom below the crystal."]}, "run_times": {"this_property": ["r²SCAN+SOC single point with band energies (16 atoms, 36 k-points, with a search for the band edges over many further k-points): 59 s on 16 vCPUs (AMD EPYC)."]}}